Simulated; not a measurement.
{"formula": "Ba2ScAlS5", "space_group": "Cmc2_1", "property": "orbital make-up of the electronic states", "method": {"name": "r²SCAN+rVV10, with Löwdin's projections of the states", "program": "our DFT code", "known_error": "In our tests on 61 crystals, our DFT code and VASP agreed within 0.05 eV on a centre and 1 point on a share nine times in ten, but another choice of orbitals often changes a share by 10 to 60% of itself, and typically moves a centre by 0.1 eV, or by 0.3 for an early metal's d and 0.7 for a metal's p."}, "notes": ["Our DFT code projects the states on free atoms' orbitals, made orthogonal by Löwdin's method, and our own script averages over energy, so counts and shares are approximate.", "A shell's centre is the mean energy of the middle 80% of its filled states, over all its element's atoms, and its marks are the means around their 10% and 90% points. Its count includes its share of the bonds, so a formally empty shell has one too.", "Energies are from the valence-band top, and states are counted down to −17 eV. A shell may have gaps between its marks, so its centre is a mean and needn't be a level. Weight in a distant band can pull a mark far out, and the centre too.", "The shares of the highest filled and the lowest empty state are means over any states that are degenerate with them. Those within 0.3 eV can differ, since a flatter band nearby can outweigh that state.", "The rest of the states lies in shells that aren't named, such as most elements' outer s, or in no orbital, as between the atoms. Most metals' empty p shells aren't projected on, so their neighbours' counts and shares take in part of that weight.", "The empty d shell of Ba is projected on for the shares, and not for the counts.", "The d shells of Ba and Sc are wide enough to take in part of the neighbours' states, so their weight in the filled states can be too high.", "These states are calculated without spin–orbit coupling, which would split Ba 5p.", "The remaining notes are on the crystal's structure and ground state.", "The gap in r²SCAN+rVV10 is typically 20 to 30% too narrow, by our tests."], "values": {"filled_shells": {"Ba 5p": {"electrons_per_atom": 6.0, "centre_eV": -11.54, "lower_mark_eV": -12.5, "upper_mark_eV": -10.3}, "Sc 3d": {"electrons_per_atom": 1.6, "centre_eV": null, "lower_mark_eV": null, "upper_mark_eV": -0.7}, "Al 3p": {"electrons_per_atom": 1.7, "centre_eV": null, "lower_mark_eV": null, "upper_mark_eV": -2.1}, "S 3p": {"electrons_per_atom": 5.1, "centre_eV": -1.59, "lower_mark_eV": -3.5, "upper_mark_eV": -0.4}}, "shares_within_0.3_eV_of_the_valence_band_top_percent": {"S 3p": 90, "Ba 5d": 5, "Sc 3d": 2, "the rest": 3}, "shares_within_0.3_eV_of_the_conduction_band_bottom_percent": {"Sc 3d": 54, "Ba 5d": 31, "S 3p": 5, "Al 3p": 1, "the rest": 8}, "shares_of_the_highest_filled_state_percent": {"S 3p": 93, "Sc 3d": 2, "Ba 5d": 2, "the rest": 2}, "shares_of_the_lowest_empty_state_percent": {"Sc 3d": 47, "Ba 5d": 41, "S 3p": 3, "Al 3p": 1, "the rest": 8}}, "structure": {"cell": {"a": 3.941, "b": 17.802, "c": 12.74}, "sites": [["Ba", "4a", 0, 0.119, 0], ["Ba", "4a", 0, 0.1318, 0.3665], ["Sc", "4a", 0, 0.2084, 0.6605], ["Al", "4a", 0, 0.438, 0.2506], ["S", "4a", 0, 0.0507, 0.654], ["S", "4a", 0, 0.2945, 0.0309], ["S", "4a", 0, 0.3148, 0.3021], ["S", "4a", 0, 0.3452, 0.6802], ["S", "4a", 0, 0.4995, 0.4004]], "relaxed_in": "r²SCAN+rVV10", "starting_structure": "a calculated one from the Alexandria database"}, "ground_state": {"method": "r²SCAN+rVV10", "program": "our DFT code", "energy_above_hull_meV_per_atom": 21, "magnetic_order": "none"}, "notes_on_the_results": {"notes": ["Part of Sc 3d lies far down, among the s bands, which pull its lower mark down to −8.6 eV, and can pull its centre too, which comes out at −2.10 eV, so neither is given as a value.", "Part of Al 3p lies far down, among the s bands, which pull its lower mark down to −12.4 eV, and can pull its centre too, which comes out at −6.27 eV, so neither is given as a value.", "The highest energy at which Ba 5p holds most of the states is −11.15 eV, with no empty range between that and the next filled states."]}, "run_times": {"this_property": ["Our DFT code, r²SCAN+rVV10 single point with density of states, 2 runs (18 atoms, 147 k-points, 1,125-point k-mesh for the density of states): 1.7 to 2.0 min each on 16 vCPUs (AMD EPYC).", "Of these, the runs added for the analysis of the shells (methods run: r²SCAN+rVV10) used 31 vCPU-minutes.", "Of these, the runs added for the analysis of the band edges (methods run: r²SCAN+rVV10) used 27 vCPU-minutes.", "A calculation may also rest on runs that weren't added for it."]}}